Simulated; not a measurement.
{"formula": "CeIrAl4Si2", "space_group": "P4/mmm", "property": "relaxed structure and formation energy", "method": {"name": "r²SCAN", "program": "dft", "known_error": "On alloys and other crystals with few anions or none in our tests, it missed measured formation enthalpies by 0.05 eV per atom and volumes by 1.5% on average."}, "notes": ["A learned potential took the relaxation's first steps, and DFT finished it. No distortion of lower symmetry was looked for, except any that an order of spins or orbitals brings, so the crystal may be unstable against one.", "The values with spin–orbit coupling rest on a further run, with no atom moved and the spins started along c. All the others leave it out.", "The hull is built from a list of measured and predicted phases of these elements, in the same method. Most of those were relaxed by a learned potential and then loosely by DFT, which in a few left the potential's cell as it was.", "In our tests the cohesive energies of 22 transition metals missed by 0.4 eV per atom on average, and a compound carries its elements' errors in proportion.", "The states at the Fermi level are averaged over about 0.1 eV.", "The formation energy is relative to fcc Ce, fcc Ir, fcc Al and diamond Si.", "Our list of phases has no other structure of this formula, so none was compared.", "r²SCAN leaves the 4f electron of trivalent Ce at the Fermi level, which can make an insulator a metal. A partly filled 4f shell has several states in r²SCAN, and a calculation can end in one that is up to 0.1 eV per atom above the lowest.", "r²SCAN can give a metal moments that are too large, or that the real one lacks, and can choose the wrong order.", "The moment on Ce is the spin alone, without the orbital moment, which opposes the spin and is usually larger."], "caution": "Some of these results are doubtful; see the notes after them.", "values": {"formation_energy_eV_per_atom": -0.7, "energy_above_hull_meV_per_atom": 0, "cohesive_energy_eV_per_atom": 5.05, "band_gap_eV": 0.0, "states_at_fermi_level_per_eV_per_atom": 0.31, "unenhanced_sommerfeld_coefficient_mJ_per_K2_per_mol_of_atoms": 0.73, "density_g_per_cm3": 5.73, "volume_Å3_per_atom": 17.97, "magnetic_order": "antiferromagnetic", "kind_of_order_is_decided_in_this_method": false, "net_moment_μB_per_formula_unit": 0.0, "formation_energy_with_spin_orbit_eV_per_atom": -0.696, "band_gap_with_spin_orbit_eV": 0.0, "states_at_fermi_level_with_spin_orbit_per_eV_per_atom": 0.3, "dimensions_of_bonding": 3, "is_polar": false, "nearest_neighbours_Å": {"Si–Si": 2.29, "Ir–Al": 2.51, "Ce–Si": 3.21}, "neighbours": {"Ce": "8 Si at 3.21 Å and 8 Al at 3.40 Å", "Ir": "8 Al at 2.51 Å [cube]", "Al": "2 Ir at 2.51 Å, 2 Si at 2.61 Å, 5 Al (1 at 2.68 and 4 at 3.00 Å) and 2 Ce at 3.40 Å", "Si": "1 Si at 2.29 Å, 4 Al at 2.61 Å and 4 Ce at 3.21 Å"}, "lowest_mixture_of_other_formulas": [{"formula": "IrAl3", "space_group": "P6_3/mmc", "share_of_atoms": 0.5, "formation_energy_eV_per_atom": -0.742, "structure_is_from": "the Materials Project"}, {"formula": "CeAlSi2", "space_group": "P-3m1", "share_of_atoms": 0.5, "formation_energy_eV_per_atom": -0.529, "structure_is_from": "the Materials Project"}], "energy_above_that_mixture_meV_per_atom": -65}, "measured": ["The measured magnetic order is antiferromagnetic, with k = (0, 0, 1/2), at 3.2 K, by neutron diffraction, on a powder (Ghimire et al., arXiv:1503.06860, 2015).", "The measured ordered moment of its Ce atoms is 1.41 μB, at 3.2 K, by neutron diffraction, on a powder (Ghimire et al., arXiv:1503.06860, 2015). In Ce the orbital moment opposes the spin and is often the larger, so the measured moment can't be compared with a calculated spin, and any nearness of the two is chance.", "The measured Néel temperature of its Ce atoms is 15.5 K, by heat capacity, on a single crystal (Maurya et al., arXiv:1501.00250, 2015).", "The measured direction of the moments is along c, at 3.2 K, by neutron diffraction, on a powder (Ghimire et al., arXiv:1503.06860, 2015).", "The measured effective moment of the f ion is 2.72 μB, a mean over directions, fitted from 200 to 300 K, from the magnetic susceptibility, on a single crystal (Ghimire et al., arXiv:1412.0747, 2014).", "The measured effective moment of the f ion is 2.43 μB, along c, from the magnetic susceptibility, on a single crystal (Maurya et al., arXiv:1501.00250, 2015).", "The measured effective moment of the f ion is 2.62 μB, in the basal plane, with the field along a, from the magnetic susceptibility, on a single crystal (Maurya et al., arXiv:1501.00250, 2015).", "The measured Sommerfeld coefficient is 50 mJ/K² per mole of formula units, down to 0.1 K, from the heat capacity (quoted by Ghimire et al., arXiv:1503.06860, 2015).", "A real order can be non-collinear, or repeat over a longer distance than any of the few arrangements that are calculated.", "An ordered moment that is measured by neutrons includes the orbital part, and in an antiferromagnet is lowered by zero-point fluctuations of the spins, while a calculated one is the spin within a sphere.", "Measured: Sommerfeld coefficient 6.25 mJ/(K² mol of atoms) (down to 0.1 K, from the heat capacity)."], "structure": {"cell": {"a": 4.238, "c": 8.006}, "sites": [["Ce", "1a", 0, 0, 0], ["Ir", "1b", 0, 0, 0.5], ["Al", "4i", 0, 0.5, 0.3326], ["Si", "2h", 0.5, 0.5, 0.1428]], "relaxed_in": "r²SCAN", "before_relaxation": {"source": "a calculated one from the Materials Project", "space_group": "P4/mmm", "cell": {"a": 4.264, "c": 7.915}, "sites": [["Ce", "1a", 0, 0, 0], ["Ir", "1b", 0, 0, 0.5], ["Al", "4i", 0, 0.5, 0.3294], ["Si", "2h", 0.5, 0.5, 0.1435]]}}, "notes_on_the_results": {"notes": ["The relaxed crystal is itself among the listed phases, one from the Materials Project, and the Materials Project or the COD lists a sample in its space group.", "The magnetic order is undecided, since the lowest states are too close to rank with confidence.", "In its magnetic order, a distortion strains the crystal by up to 0.4%, which is averaged out in the structure that is given."]}, "run_times": {"relaxation_and_ground_state": ["r²SCAN single point, 9 runs: from 11 s (8 atoms, 64 k-points, spin-polarised) to 57 s (16 atoms, 150 k-points, spin-polarised, light settings) on 4 vCPUs (AMD EPYC), summing to 4.8 min.", "r²SCAN single point, 7 runs (16 atoms, spin-polarised): from 11 s (196 k-points, light settings) to 66 s (288 k-points) on 16 vCPUs (AMD EPYC), summing to 4.0 min.", "r²SCAN relaxation, 5 runs (spin-polarised): from 32 s (8 atoms, 294 k-points, 5 steps) to 71 s (16 atoms, 168 k-points, 5 steps) on 16 vCPUs (AMD EPYC), summing to 4.0 min.", "r²SCAN single point with band energies (16 atoms, 288 k-points, bands at 158 k-points, spin-polarised): 48 s on 16 vCPUs (AMD EPYC).", "r²SCAN single point with density of states (16 atoms, 72 k-points, 576-point k-mesh for the density of states, spin-polarised): 25 s on 16 vCPUs (AMD EPYC).", "r²SCAN+SOC single point with density of states (16 atoms, 72 k-points, 576-point k-mesh for the density of states): 4.7 min on 16 vCPUs (AMD EPYC).", "Together these used 4.0 vCPU-hours."]}}